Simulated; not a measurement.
{"formula": "GdCu2Si2", "space_group": "I4/mmm", "property": "Bader charges", "method": {"name": "r²SCAN, with Bader's analysis of the density", "program": "our DFT code", "known_error": "In our tests on over 100 crystals, our DFT code's and VASP's mean charges of an element differed by 0.01 e in the median, and by about 0.3 e at most, in perchlorates, where our DFT code's match a calculation with all the electrons."}, "notes": ["A Bader charge is not an oxidation state: in a salt it's usually smaller, and in an alloy it also counts how the atoms share the space.", "Our own script averages the atoms' charges, and gives any maximum of the density on a bond between two like atoms of a non-metal or metalloid to those atoms.", "Electrons between the atoms, as in an electride, count as an atom's unless the density has a maximum there.", "The remaining notes are on the crystal's structure and ground state.", "r²SCAN can choose the wrong magnetic order in a metal."], "values": {"mean_charges_e": {"Gd": 1.57, "Cu": -0.31, "Si": -0.47}, "mean_basin_volumes_Å3": {"Gd": 16.7, "Cu": 13.9, "Si": 17.2}}, "structure": {"cell": {"a": 3.991, "c": 9.901}, "sites": [["Gd", "2a", 0, 0, 0], ["Cu", "4d", 0, 0.5, 0.25], ["Si", "4e", 0, 0, 0.3807]], "relaxed_in": "r²SCAN", "starting_structure": "a calculated one from the Materials Project"}, "ground_state": {"method": "r²SCAN", "program": "our DFT code", "energy_above_hull_meV_per_atom": 0, "magnetic_order": "antiferromagnetic"}, "run_times": {"this_property": ["Our DFT code, r²SCAN single point with Bader charges (10 atoms, 588 k-points, spin-polarised): 38 s on 16 vCPUs (AMD EPYC)."]}}